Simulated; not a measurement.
{"formula": "PbInPuBr6", "space_group": "P-31c", "property": "refractive index and optical absorption", "method": {"name": "r²SCAN+rVV10 by independent particles, moved to HSE06's gap, without excitons, local fields, phonons or spin–orbit coupling", "program": "dft", "known_error": "We have no test on magnets, and in our tests on 54 other crystals with direct gaps over 1.2 eV, it missed the refractive index measured below the gap by 3% on average."}, "notes": ["Spin–orbit coupling, which is left out, splits a partly filled f shell, and may change the gap and this spectrum markedly.", "The onsets share the error of HSE06's gap. We have no test on such magnets, and in our tests on four magnetic dioxides of actinides HSE06 missed the measured gap by 0.3 eV on average.", "The remaining notes are on the crystal's structure and ground state.", "A partly filled 5f shell has several states in r²SCAN, and a calculation can end in one that is up to 0.1 eV per atom above the lowest, with another gap and another ranking of the magnetic orders.", "r²SCAN puts the filled 5f levels of plutonium too high and the empty ones too low, so the real gap may be much wider than r²SCAN's, as it was by 1.5 to 2 eV in our tests of three dioxides.", "With spin–orbit coupling a gap in r²SCAN+rVV10 is usually too narrow, so it needn't be nearer the real one than the gap without.", "r²SCAN+rVV10 can choose the wrong magnetic order, or give one to a crystal that really has none."], "caution": "Some of these results are doubtful; see the notes after them.", "values": {"refractive_index_at_long_wavelengths": 1.96, "electronic_permittivity": 3.86, "refractive_index_at_589_nm": 2.03, "refractive_index_at_589_nm_by_polarisation": {"across c": 2.05, "along c": 2.0}, "birefringence_at_long_wavelengths": 0.043, "birefringence_at_589_nm": 0.046, "abbe_number": null, "onset_of_direct_absorption_at_1_per_μm_eV": 2.76, "onset_above_band_gap_eV": 0.18, "onset_of_direct_absorption_at_10_per_μm_eV": 4.78, "direct_absorption_at_589_nm_per_μm": 0, "efficiency_of_an_ideal_solar_cell_0.5_μm_thick_by_direct_absorption_percent": 5.4}, "structure": {"cell": {"a": 7.632, "c": 13.347}, "sites": [["Pb", "2c", "1/3", "2/3", 0.25], ["In", "2b", 0, 0, 0], ["Pu", "2d", "2/3", "1/3", 0.25], ["Br", "12i", 0.0141, 0.3686, 0.6264]], "relaxed_in": "r²SCAN+rVV10", "starting_structure": "a calculated one from the Alexandria database"}, "ground_state": {"method": "r²SCAN+rVV10", "program": "dft", "energy_above_hull_meV_per_atom": 50, "magnetic_order": "ferromagnetic", "kind_of_order_is_decided_in_this_method": false}, "notes_on_the_results": {"notes": ["Every transition is moved up by 1.52 eV, which makes the least direct gap 2.62 eV, as in HSE06. The band gap in HSE06 is 2.57 eV, and without phonons nothing is absorbed between the two.", "The transition across r²SCAN+rVV10's least direct gap, at M, is forbidden or nearly so: its Kane energy 2|p|²/m is under 0.01 eV. The first transition at that point whose mean Kane energy is 1 eV or more lies 2.59 eV higher.", "The polarisations' onsets lie close together: their spread, from where one reaches 1 per μm to where all do, is 0.06 eV.", "Up to 10 eV, the mean ε₂, smoothed by 0.1 eV, has peaks of 0.26 at 3.6 eV, 4.3 at 5.3 eV and 7.9 at 7.2 eV.", "The mean index rises by 0.0627 from 656 to 486 nm, for an Abbe number of 16.5, which doesn't count, since the crystal absorbs at or near those wavelengths.", "Sunlight (AM1.5G) offers 5.4 mA/cm² above the band gap of 2.57 eV, of which a film 500 nm thick on a mirror, with no reflection at its front, absorbs 2.6. With only the radiative loss of a perfect absorber with that gap, a film's efficiency would be 5.4%. That is as uncertain as the absorption near the edge.", "The shift exceeds the gap that it corrects, so the strength of the absorption near the edge is uncertain. Where that absorption is strong, the index is uncertain too, even at long wavelengths. In a magnet one shift for all transitions is crude, and those within an ion's own shell, which colour many such crystals, are missing. Its magnetic order, with its orbitals, has less symmetry than the given structure, and so adds to any difference between polarisations. Domains, or warmth, would average that part out. With Pb and Pu, spin–orbit coupling could lower the edge by anything from almost nothing to about 1.2 eV, and no value from this spectrum is corrected for that. If p, d or f levels of Pb and Pu form a band edge, spin–orbit coupling mixes them, which can brighten a weak or forbidden transition, though not one that parity forbids. r²SCAN+rVV10 misplaces the f levels of Pu, so the transitions from or to them are unreliable.", "The order of its spins splits polarisations that the given structure makes alike, so the spread of the onsets is unsure, and the birefringence may owe something to that order.", "The remaining notes are on the crystal's structure and ground state.", "The ground state's moments on plutonium are the spins alone, without the orbital moments that spin–orbit coupling brings. The real moments on plutonium, and their order, may be quite different, or they may vanish.", "The magnetic order is undecided, since the lowest states are too close to rank with confidence. The spins lie 7.6 Å or more apart and hardly couple, so they would be paramagnetic at all but the lowest temperatures.", "A distortion to a lower symmetry strains the crystal by up to 0.3% and shifts atoms by up to 0.03 Å, which is averaged out in the structure that is given."]}, "run_times": {"this_property": ["HSE06 single point with band energies, 2 runs (18 atoms, 12 k-points, bands at 4 k-points, spin-polarised): 4.8 to 7.5 min each on 32 vCPUs.", "PBEsol+U single point, 2 runs (18 atoms, 4 k-points, spin-polarised): 9 to 21 s each on 4 vCPUs (AMD EPYC).", "PBEsol+U search for the lowest filling of the orbitals (18 atoms, 4 k-points, spin-polarised, light settings): 59 s on 4 vCPUs (AMD EPYC).", "r²SCAN+rVV10 single point with independent-particle optics, 2 runs (18 atoms, 60 k-points, spin-polarised): 84 s (1 k-point for the optics, 55 empty bands) and 16 min (138 empty bands, k·p interpolation between the k-points) on 16 vCPUs (AMD EPYC).", "Together these used 11 vCPU-hours."]}}